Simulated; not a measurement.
{"formula": "Sc4Ni3Ga", "space_group": "R-3m", "property": "relaxed structure and formation energy", "method": {"name": "r²SCAN", "program": "dft", "known_error": "On alloys and other crystals with few anions or none in our tests, it missed measured formation enthalpies by 0.05 eV per atom and volumes by 1.5% on average. Its competing phases and elements may have used any of our builds. Put on one zero, their energies agreed within 0.13 meV per atom in nine of ten, but about one magnetic run in fifty ended in another state."}, "notes": ["A learned potential took the relaxation's first steps, and DFT finished it. No distortion of lower symmetry was looked for, except any that an order of spins or orbitals brings, so the crystal may be unstable against one.", "The hull is built from a list of measured and predicted phases of these elements, in the same method. Most of those were relaxed by a learned potential and then loosely by DFT, which in a few left the potential's cell as it was.", "In our tests the cohesive energies of 22 transition metals missed by 0.4 eV per atom on average, and a compound carries its elements' errors in proportion.", "The states at the Fermi level are averaged over about 0.1 eV.", "A label such as Sc1 counts that element's sites, in the structure's order.", "The formation energy is relative to hcp Sc (ferromagnetic in r²SCAN, unlike the real metal; the moments lower that metal by about 40 meV per Sc atom), ferromagnetic fcc Ni and α-Ga.", "Our list of phases has no other structure of this formula, so none was compared."], "values": {"formation_energy_eV_per_atom": -0.511, "energy_above_hull_meV_per_atom": 23, "cohesive_energy_eV_per_atom": 4.62, "band_gap_eV": 0.0, "states_at_fermi_level_per_eV_per_atom": 0.53, "unenhanced_sommerfeld_coefficient_mJ_per_K2_per_mol_of_atoms": 1.26, "density_g_per_cm3": 5.4, "volume_Å3_per_atom": 16.36, "magnetic_order": "none", "dimensions_of_bonding": 3, "is_polar": false, "nearest_neighbours_Å": {"Sc–Ni": 2.66, "Sc–Ga": 2.81}, "neighbours": {"Sc1": "5 Ni (1 at 2.66, 3 at 2.71 and 1 at 2.80 Å), 3 Ga at 2.81 Å and 6 Sc (3 at 3.19 and 3 at 3.33 Å)", "Sc2": "7 Ni (3 at 2.74, 1 at 2.76 and 3 at 2.83 Å), 1 Ga at 2.86 Å and 6 Sc (3 at 3.10 and 3 at 3.19 Å)", "Ni1": "8 Sc (2 at 2.66 and 6 at 2.74 Å) [cube]", "Ni2": "8 Sc at 2.71 to 2.83 Å and 3 Ga at 3.15 Å", "Ga": "8 Sc (6 at 2.81 and 2 at 2.86 Å) and 6 Ni at 3.15 Å"}, "shortest_distances_of_other_pairs_Å": {"Ni–Ni": 3.25}, "lowest_mixture_of_other_formulas": [{"formula": "ScNi", "space_group": "Pm-3m", "share_of_atoms": 0.583, "formation_energy_eV_per_atom": -0.466, "structure_is_from": "the Materials Project"}, {"formula": "Sc3Ga2", "space_group": "I4/mcm", "share_of_atoms": 0.208, "formation_energy_eV_per_atom": -0.643, "structure_is_from": "the Materials Project"}, {"formula": "Sc2Ni2Ga", "space_group": "Immm", "share_of_atoms": 0.208, "formation_energy_eV_per_atom": -0.615, "structure_is_by_analogy": true}], "energy_above_that_mixture_meV_per_atom": 23}, "structure": {"cell": {"a": 4.524, "c": 22.148}, "sites": [["Sc", "6c", 0, 0, 0.12], ["Sc", "6c", 0, 0, 0.371], ["Ni", "3a", 0, 0, 0], ["Ni", "6c", 0, 0, 0.2463], ["Ga", "3b", 0, 0, 0.5]], "relaxed_in": "r²SCAN", "before_relaxation": {"source": "a calculated one from the Alexandria database", "space_group": "R-3m", "cell": {"a": 4.552, "c": 22.307}, "sites": [["Sc", "6c", 0, 0, 0.1202], ["Sc", "6c", 0, 0, 0.3712], ["Ni", "3a", 0, 0, 0], ["Ni", "6c", 0, 0, 0.2461], ["Ga", "3b", 0, 0, 0.5]]}}, "notes_on_the_results": {"notes": ["The relaxed crystal is itself among the listed phases, one from Alexandria.", "No lower state came from starting with parallel or opposed spins. The first, coarse run had moments, which died in the relaxation."]}, "run_times": {"relaxation_and_ground_state": ["The learned potential PET-OMat, first guess at the structure, which DFT may not use (8 atoms): 15 s on 4 vCPUs (AMD EPYC).", "r²SCAN single point, 10 runs: from 8 s (8 atoms, 256 k-points, light settings) to 31 s (16 atoms, 128 k-points, spin-polarised, light settings) on 4 vCPUs (AMD EPYC), summing to 3.3 min.", "r²SCAN single point, 2 runs (16 atoms, 128 k-points, spin-polarised, light settings): 17 to 18 s each on 16 vCPUs (AMD EPYC).", "r²SCAN relaxation, 2 runs (8 atoms, 256 k-points, spin-polarised, 4 steps): 5 to 11 s each on 16 vCPUs (AMD EPYC).", "r²SCAN single point with band energies (8 atoms, 392 k-points, bands at 180 k-points): 9 s on 16 vCPUs (AMD EPYC).", "Together these used 30 vCPU-minutes."]}}